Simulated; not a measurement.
{"formula": "Ba2Y(BO3)2Cl", "space_group": "P2_1/m", "property": "Bader charges", "method": {"name": "r²SCAN, with Bader's analysis of the density", "program": "our DFT code", "known_error": "In our tests on over 100 crystals, our DFT code's and VASP's mean charges of an element differed by 0.01 e in the median, and by about 0.3 e at most, in perchlorates, where our DFT code's match a calculation with all the electrons."}, "notes": ["A Bader charge is not an oxidation state: in a salt it's usually smaller, and in an alloy it also counts how the atoms share the space.", "Our own script averages the atoms' charges, and gives any maximum of the density on a bond between two like atoms of a non-metal or metalloid to those atoms.", "The remaining notes are on the crystal's structure and ground state.", "The gap in r²SCAN is typically 20 to 30% too narrow, by our tests."], "values": {"mean_charges_e": {"Ba": 1.63, "Y": 2.31, "B": 2.4, "O": -1.59, "Cl": -0.83}, "mean_basin_volumes_Å3": {"Ba": 25.0, "Y": 12.1, "B": 1.7, "O": 15.7, "Cl": 32.7}}, "structure": {"cell": {"a": 6.436, "b": 5.308, "c": 11.31, "beta": 96.08}, "sites": [["Ba", "2e", 0.0923, 0.25, 0.2061], ["Ba", "2e", 0.3428, 0.25, 0.5751], ["Y", "2e", 0.3471, 0.25, 0.9131], ["B", "2e", 0.6237, 0.25, 0.2746], ["B", "2e", 0.7895, 0.25, 0.9269], ["O", "2e", 0.4758, 0.25, 0.3535], ["O", "2e", 0.9924, 0.25, 0.9059], ["O", "4f", 0.2913, 0.5278, 0.7624], ["O", "4f", 0.3247, 0.5303, 0.0656], ["Cl", "2e", 0.8509, 0.25, 0.5862]], "relaxed_in": "r²SCAN", "starting_structure": "a calculated one from the Materials Project"}, "ground_state": {"method": "r²SCAN", "program": "our DFT code", "energy_above_hull_meV_per_atom": 0, "magnetic_order": "none"}, "run_times": {"this_property": ["Our DFT code, r²SCAN single point with Bader charges (24 atoms, 108 k-points): 16 s on 16 vCPUs (AMD EPYC)."]}}